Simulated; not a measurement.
{"formula": "C8H18Cl3FeN2O6", "space_group": "C2", "property": "refractive index and optical absorption", "method": {"name": "r²SCAN+U+rVV10 by independent particles, moved to HSE06's gap, without excitons, local fields, phonons or spin–orbit coupling", "program": "dft", "known_error": "We have no test on magnets, and in our tests on 54 other crystals with direct gaps over 1.2 eV, it missed the refractive index measured below the gap by 3% on average."}, "notes": ["In a magnet one shift for all transitions is crude, and those within an ion's own shell, which colour many such crystals, are missing.", "The onsets share the error of HSE06's gap. In our tests on 44 magnetic insulators of 3d metals, HSE06 missed the measured gap, mostly an edge of absorption, by 0.7 eV on average, and was usually too wide.", "Coordinates of k are in the reciprocal axes of the conventional cell.", "The remaining notes are on the crystal's structure and ground state.", "In our tests on oxides, the gap in r²SCAN with a U missed measured ones by 0.5 eV on average, and was about as often too wide as too narrow.", "r²SCAN+U+rVV10 can choose the wrong magnetic order, or give one to a crystal that really has none."], "caution": "The crystal's structure or ground state is in some doubt; see the notes after the results.", "values": {"refractive_index_at_long_wavelengths": 1.68, "electronic_permittivity": 2.83, "refractive_index_at_589_nm": 1.71, "refractive_index_at_589_nm_by_polarisation": {"at 31° from c": 1.62, "at 50° from a": 1.73, "along b": 1.78}, "birefringence_at_long_wavelengths": 0.141, "birefringence_at_589_nm": 0.163, "abbe_number": 27, "onset_of_direct_absorption_at_1_per_μm_eV": 3.61, "onset_above_band_gap_eV": 0.2, "onset_of_direct_absorption_at_10_per_μm_eV": 4.27, "direct_absorption_at_589_nm_per_μm": 0, "efficiency_of_an_ideal_solar_cell_0.5_μm_thick_by_direct_absorption_percent": 0.8}, "structure": {"cell": {"a": 9.712, "b": 9.424, "c": 8.297, "beta": 108.91}, "sites": [["N", "4c", 0.1266, -0.0004, 0.6012], ["H", "4c", 0.0219, -0.0111, 0.7868], ["H", "4c", 0.0752, 0.1617, 0.7445], ["H", "4c", 0.0789, 0.5454, 0.7281], ["H", "4c", 0.1076, 0.7859, 0.6617], ["H", "4c", 0.1442, 0.816, 0.4671], ["H", "4c", 0.137, 0.1965, 0.4885], ["H", "4c", 0.2106, 0.0502, 0.4051], ["H", "4c", 0.2113, 0.6391, 0.8537], ["H", "4c", 0.2312, 0.9959, 0.6892], ["Fe", "2a", 0, 0.6261, 0], ["C", "4c", 0.0269, 0.0623, 0.6874], ["C", "4c", 0.0725, 0.3325, 0.0758], ["C", "4c", 0.0816, 0.8507, 0.5477], ["C", "4c", 0.1218, 0.086, 0.4482], ["O", "4c", 0.1116, 0.6044, 0.8329], ["O", "4c", 0.1183, 0.4563, 0.1322], ["O", "4c", 0.1313, 0.2192, 0.1314], ["Cl", "2b", 0, 0.4479, 0.5], ["Cl", "4c", 0.1705, 0.7857, 0.1583]], "relaxed_in": "r²SCAN+U+rVV10 (U = 2.5 eV on Fe)", "starting_structure": "a measured one from the Crystallography Open Database"}, "ground_state": {"method": "r²SCAN+U+rVV10", "program": "dft", "energy_above_hull_meV_per_atom": 156, "magnetic_order": "ferromagnetic", "kind_of_order_is_decided_in_this_method": false}, "notes_on_the_results": {"notes": ["Every transition is moved up by 0.93 eV, which makes the least direct gap 3.60 eV, as in HSE06. The band gap in HSE06 is 3.41 eV, and without a phonon or the flip of a spin nothing is absorbed between the two.", "The transition across r²SCAN+U+rVV10's least direct gap, at a point near k = (0.4, 0, −0.53), is weak: its Kane energy 2|p|²/m is 0.07 eV, as a mean over polarisations. That is summed over the 2 transitions within about 0.03 eV of the lowest. The first transition at that point whose mean Kane energy is 1 eV or more lies 2.97 eV higher.", "Some polarisation reaches 1 per μm at 3.60 eV, and at 3.69 eV all of them do, a spread of 0.09 eV. The first polarisation lies along b and the last nearly perpendicular to the ab plane, 90° apart.", "Up to 11 eV, the mean ε₂, smoothed by 0.1 eV, has 5 peaks, of which the lowest in energy and the most prominent are 1.2 at 4.9 eV, 1.1 at 6.4 eV, 2.2 at 9.1 eV and 2.5 at 9.9 eV.", "The remaining notes are on the crystal's structure and ground state.", "Its volume ends 5% smaller than in the measured structure from which it began. The calculation leaves out thermal and zero-point expansion.", "The magnetic order is undecided, since the lowest states are too close to rank with confidence."]}, "run_times": {"this_property": ["HSE06 single point with band energies (38 atoms, 18 k-points, bands at 6 k-points, spin-polarised): 44 s on 16 vCPUs (AMD EPYC).", "r²SCAN+U+rVV10 single point with independent-particle optics (38 atoms, 128 k-points, 164 bands, k·p interpolation between the k-points, spin-polarised): 1.9 min on 16 vCPUs (AMD EPYC).", "r²SCAN+U+rVV10 single point with independent-particle optics (38 atoms, 128 k-points, 1 k-point for the optics, 58 empty bands, spin-polarised): 94 s on 16 vCPUs (AMD EPYC).", "Together these used 67 vCPU-minutes."]}}